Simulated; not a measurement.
{"material": "amorphous Lu₀.₉Hf₀.₁O₁.₅₅ on GaN", "family": "amorphous insulators on GaN and silicon carbide", "design": {"channel": "GaN", "host": "Lu", "guest": "Hf", "share": 0.1, "nitrogen": 0}, "what": "one periodic stack of partly crystallised Lu₀.₉Hf₀.₁O₁.₅₅ and GaN(0001), with two interfaces", "formula": "Ga120Hf4Lu36H18N120O71", "method": "Quenched from the melt with the learned potential PET-MAD, and partly relaxed in r²SCAN with the channel's inner planes held. The barriers use this stack's line-up, HSE06 edges for the channel, and dielectric-dependent PBE0 edges for the vibrating glass. The channel is two mirrored halves, whose backs are capped with hydrogen and face each other across a gap.", "check_against_measurements": {"summary": "Barriers for holes were compared with 18 photoemission values from three groups, mostly of simple oxides on GaN. A change of insulator within one group's values was 0.63 eV off, against 1.03 eV for predicting no change, but among the metal oxides alone it was hardly better than predicting no change. Barriers for electrons failed the same check (1.6 eV off, no better than no change), and oxynitrides, the interface's own dipole and the other properties are unchecked.", "properties": {"barrier for holes": {"bar": "missed, with an error in a change of 0.63 eV, where 0.5 was allowed and predicting no change gives 1.03", "least_change_taken_as_resolved": "0.65 eV"}}, "failed": {"barrier for electrons": "an error in a change of 1.63 eV, against a bar of 0.50 and 1.60 for predicting no change"}}, "known_limit": "Against 12 measured cases on GaN and SiC, ten of this method's conduction edges were within about 0.8 eV, as often high as low. MgO's was about 3 eV too low, and that of an oxide of Al and Ti 1.5 eV too high. So a change in the barrier for electrons between insulators was no better than predicting none.", "caveats": ["By our own rule, a cell is partly crystallised if its cations' strongest Bragg peak is over half a perfect crystal's. Glassy ones have 0.15 to 0.4 of it, and some lie between.", "The hybrid's gaps of these glasses can miss those of real films by about 2 eV either way. Silica's is 9.9 eV against a measured 8.9 (Afanas'ev and Stesmans, 2000), and MgO's barriers on GaN are 2.3 eV for holes and 0.1 for electrons, against a measured 1.2 and 2.8 (Supardan and colleagues, 2019)."], "quench_ps": 13.8, "partly_crystallised": true, "strongest_bragg_peak_of_the_cations": 0.595, "barriers_ev": {"electrons": 1.688, "holes": 0.98}, "r2scan_gap_at_one_k_point_ev": 2.36, "largest_force_left_ev_angstrom": 0.052, "structure_from_learned_potential": {"lattice_angstrom": [[9.567, 5.524, 0.0], [-9.567, 5.524, 0.0], [0.0, 0.0, 45.025]], "sites_fractional": [["Ga", 0.989, 0.4949, 0.6228], ["Ga", 0.1553, 0.826, 0.6236], ["Ga", 0.9913, 0.9967, 0.6231], ["Ga", 0.1595, 0.3255, 0.6235], ["Ga", 0.3263, 0.6623, 0.623], ["Ga", 0.319, 0.1558, 0.6215], ["Ga", 0.4968, 0.5034, 0.6233], ["Ga", 0.6602, 0.8329, 0.6226], ["Ga", 0.4922, 0.9947, 0.6231], ["Ga", 0.6575, 0.3282, 0.6214], ["Ga", 0.8281, 0.6618, 0.6224], ["Ga", 0.8245, 0.1619, 0.6238], ["N", 0.1575, 0.6613, 0.6091], ["N", 0.3248, 0.9915, 0.609], ["N", 0.1572, 0.1617, 0.6078], ["N", 0.3263, 0.4952, 0.6095], ["N", 0.4924, 0.8282, 0.6086], ["N", 0.4891, 0.3296, 0.6094], ["N", 0.6634, 0.6674, 0.6088], ["N", 0.8262, 0.9985, 0.6088], ["N", 0.659, 0.161, 0.6088], ["N", 0.8251, 0.4944, 0.608], ["N", 0.9936, 0.8308, 0.6088], ["N", 0.9923, 0.3288, 0.6097], ["Ga", 0.1656, 0.6662, 0.5656], ["Ga", 0.3324, 0.9986, 0.5654], ["Ga", 0.1653, 0.1663, 0.565], ["Ga", 0.3325, 0.4993, 0.5658], ["Ga", 0.4992, 0.8326, 0.5654], ["Ga", 0.4984, 0.3332, 0.5656], ["Ga", 0.6664, 0.6669, 0.5654], ["Ga", 0.8327, 0.0001, 0.5655], ["Ga", 0.6661, 0.1657, 0.5654], ["Ga", 0.8328, 0.4996, 0.565], ["Ga", 0.9996, 0.8334, 0.5655], ["Ga", 0.9991, 0.3326, 0.5659], ["N", 0.0, 0.5, 0.5513], ["N", 0.1667, 0.8333, 0.5513], ["N", 0.0, 0.0, 0.5513], ["N", 0.1667, 0.3333, 0.5513], ["N", 0.3333, 0.6667, 0.5513], ["N", 0.3333, 0.1667, 0.5513], ["N", 0.5, 0.5, 0.5513], ["N", 0.6667, 0.8333, 0.5513], ["N", 0.5, 0.0, 0.5513], ["N", 0.6667, 0.3333, 0.5513], ["N", 0.8333, 0.6667, 0.5513], ["N", 0.8333, 0.1667, 0.5513], ["Ga", 0.0, 0.5, 0.5078], ["Ga", 0.1667, 0.8333, 0.5078], ["Ga", 0.0, 0.0, 0.5078], ["Ga", 0.1667, 0.3333, 0.5078], ["Ga", 0.3333, 0.6667, 0.5078], ["Ga", 0.3333, 0.1667, 0.5078], ["Ga", 0.5, 0.5, 0.5078], ["Ga", 0.6667, 0.8333, 0.5078], ["Ga", 0.5, 0.0, 0.5078], ["Ga", 0.6667, 0.3333, 0.5078], ["Ga", 0.8333, 0.6667, 0.5078], ["Ga", 0.8333, 0.1667, 0.5078], ["N", 0.1667, 0.6667, 0.4936], ["N", 0.3333, 1.0, 0.4936], ["N", 0.1667, 0.1667, 0.4936], ["N", 0.3333, 0.5, 0.4936], ["N", 0.5, 0.8333, 0.4936], ["N", 0.5, 0.3333, 0.4936], ["N", 0.6667, 0.6667, 0.4936], ["N", 0.8333, 1.0, 0.4936], ["N", 0.6667, 0.1667, 0.4936], ["N", 0.8333, 0.5, 0.4936], ["N", 0.0, 0.8333, 0.4936], ["N", 1.0, 0.3333, 0.4936], ["Ga", 0.1667, 0.6667, 0.4501], ["Ga", 0.3333, 1.0, 0.4501], ["Ga", 0.1667, 0.1667, 0.4501], ["Ga", 0.3333, 0.5, 0.4501], ["Ga", 0.5, 0.8333, 0.4501], ["Ga", 0.5, 0.3333, 0.4501], ["Ga", 0.6667, 0.6667, 0.4501], ["Ga", 0.8333, 1.0, 0.4501], ["Ga", 0.6667, 0.1667, 0.4501], ["Ga", 0.8333, 0.5, 0.4501], ["Ga", 0.0, 0.8333, 0.4501], ["Ga", 1.0, 0.3333, 0.4501], ["N", 0.0, 0.5, 0.4359], ["N", 0.1667, 0.8333, 0.4359], ["N", 0.0, 0.0, 0.4359], ["N", 0.1667, 0.3333, 0.4359], ["N", 0.3333, 0.6667, 0.4359], ["N", 0.3333, 0.1667, 0.4359], ["N", 0.5, 0.5, 0.4359], ["N", 0.6667, 0.8333, 0.4359], ["N", 0.5, 0.0, 0.4359], ["N", 0.6667, 0.3333, 0.4359], ["N", 0.8333, 0.6667, 0.4359], ["N", 0.8333, 0.1667, 0.4359], ["Ga", 0.0, 0.5, 0.3924], ["Ga", 0.1667, 0.8333, 0.3924], ["Ga", 0.0, 0.0, 0.3924], ["Ga", 0.1667, 0.3333, 0.3924], ["Ga", 0.3333, 0.6667, 0.3924], ["Ga", 0.3333, 0.1667, 0.3924], ["Ga", 0.5, 0.5, 0.3924], ["Ga", 0.6667, 0.8333, 0.3924], ["Ga", 0.5, 0.0, 0.3924], ["Ga", 0.6667, 0.3333, 0.3924], ["Ga", 0.8333, 0.6667, 0.3924], ["Ga", 0.8333, 0.1667, 0.3924], ["N", 0.1667, 0.6667, 0.3782], ["N", 0.3333, 1.0, 0.3782], ["N", 0.1667, 0.1667, 0.3782], ["N", 0.3333, 0.5, 0.3782], ["N", 0.5, 0.8333, 0.3782], ["N", 0.5, 0.3333, 0.3782], ["N", 0.6667, 0.6667, 0.3782], ["N", 0.8333, 1.0, 0.3782], ["N", 0.6667, 0.1667, 0.3782], ["N", 0.8333, 0.5, 0.3782], ["N", 0.0, 0.8333, 0.3782], ["N", 1.0, 0.3333, 0.3782], ["H", 0.3333, 1.0, 0.3556], ["H", 0.1667, 0.1667, 0.3556], ["H", 0.3333, 0.5, 0.3556], ["H", 0.5, 0.8333, 0.3556], ["H", 0.6667, 0.6667, 0.3556], ["H", 0.6667, 0.1667, 0.3556], ["H", 0.8333, 0.5, 0.3556], ["H", 0.0, 0.8333, 0.3556], ["H", 1.0, 0.3333, 0.3556], ["Ga", 0.0117, 0.5073, 0.9988], ["Ga", 0.1756, 0.8379, 0.0], ["Ga", 0.004, 0.0058, 0.0015], ["Ga", 0.1741, 0.3406, 0.0018], ["Ga", 0.3422, 0.673, 0.9995], ["Ga", 0.337, 0.1728, 0.0004], ["Ga", 0.5123, 0.5081, 0.9993], ["Ga", 0.6746, 0.8395, 0.9983], ["Ga", 0.5052, 0.0057, 0.0003], ["Ga", 0.6731, 0.3401, 0.0014], ["Ga", 0.8431, 0.6747, 0.9987], ["Ga", 0.8358, 0.1733, 0.001], ["N", 0.1756, 0.6719, 0.0144], ["N", 0.3389, 0.0059, 0.0143], ["N", 0.1712, 0.172, 0.0147], ["N", 0.3426, 0.5066, 0.0137], ["N", 0.5071, 0.8395, 0.0134], ["N", 0.5054, 0.3393, 0.0144], ["N", 0.6769, 0.6746, 0.0139], ["N", 0.8373, 0.0058, 0.0144], ["N", 0.67, 0.1719, 0.0148], ["N", 0.8425, 0.5068, 0.0131], ["N", 0.0083, 0.8401, 0.0137], ["N", 0.006, 0.3397, 0.0145], ["Ga", 0.1678, 0.6671, 0.0576], ["Ga", 0.334, 0.0006, 0.0576], ["Ga", 0.1674, 0.1672, 0.0581], ["Ga", 0.3352, 0.5014, 0.0575], ["Ga", 0.5012, 0.834, 0.0572], ["Ga", 0.5006, 0.3343, 0.0577], ["Ga", 0.6683, 0.6679, 0.0572], ["Ga", 0.8332, 0.0002, 0.0577], ["Ga", 0.6669, 0.1671, 0.0581], ["Ga", 0.8351, 0.5014, 0.0572], ["Ga", 0.0009, 0.8337, 0.0575], ["Ga", 0.0006, 0.3345, 0.0578], ["N", 0.0, 0.5, 0.0719], ["N", 0.1667, 0.8333, 0.0719], ["N", 0.0, 0.0, 0.0719], ["N", 0.1667, 0.3333, 0.0719], ["N", 0.3333, 0.6667, 0.0719], ["N", 0.3333, 0.1667, 0.0719], ["N", 0.5, 0.5, 0.0719], ["N", 0.6667, 0.8333, 0.0719], ["N", 0.5, 0.0, 0.0719], ["N", 0.6667, 0.3333, 0.0719], ["N", 0.8333, 0.6667, 0.0719], ["N", 0.8333, 0.1667, 0.0719], ["Ga", 0.0, 0.5, 0.1154], ["Ga", 0.1667, 0.8333, 0.1154], ["Ga", 0.0, 0.0, 0.1154], ["Ga", 0.1667, 0.3333, 0.1154], ["Ga", 0.3333, 0.6667, 0.1154], ["Ga", 0.3333, 0.1667, 0.1154], ["Ga", 0.5, 0.5, 0.1154], ["Ga", 0.6667, 0.8333, 0.1154], ["Ga", 0.5, 0.0, 0.1154], ["Ga", 0.6667, 0.3333, 0.1154], ["Ga", 0.8333, 0.6667, 0.1154], ["Ga", 0.8333, 0.1667, 0.1154], ["N", 0.1667, 0.6667, 0.1296], ["N", 0.3333, 1.0, 0.1296], ["N", 0.1667, 0.1667, 0.1296], ["N", 0.3333, 0.5, 0.1296], ["N", 0.5, 0.8333, 0.1296], ["N", 0.5, 0.3333, 0.1296], ["N", 0.6667, 0.6667, 0.1296], ["N", 0.8333, 1.0, 0.1296], ["N", 0.6667, 0.1667, 0.1296], ["N", 0.8333, 0.5, 0.1296], ["N", 0.0, 0.8333, 0.1296], ["N", 1.0, 0.3333, 0.1296], ["Ga", 0.1667, 0.6667, 0.173], ["Ga", 0.3333, 1.0, 0.173], ["Ga", 0.1667, 0.1667, 0.173], ["Ga", 0.3333, 0.5, 0.173], ["Ga", 0.5, 0.8333, 0.173], ["Ga", 0.5, 0.3333, 0.173], ["Ga", 0.6667, 0.6667, 0.173], ["Ga", 0.8333, 1.0, 0.173], ["Ga", 0.6667, 0.1667, 0.173], ["Ga", 0.8333, 0.5, 0.173], ["Ga", 0.0, 0.8333, 0.173], ["Ga", 1.0, 0.3333, 0.173], ["N", 0.0, 0.5, 0.1873], ["N", 0.1667, 0.8333, 0.1873], ["N", 0.0, 0.0, 0.1873], ["N", 0.1667, 0.3333, 0.1873], ["N", 0.3333, 0.6667, 0.1873], ["N", 0.3333, 0.1667, 0.1873], ["N", 0.5, 0.5, 0.1873], ["N", 0.6667, 0.8333, 0.1873], ["N", 0.5, 0.0, 0.1873], ["N", 0.6667, 0.3333, 0.1873], ["N", 0.8333, 0.6667, 0.1873], ["N", 0.8333, 0.1667, 0.1873], ["Ga", 0.0, 0.5, 0.2307], ["Ga", 0.1667, 0.8333, 0.2307], ["Ga", 0.0, 0.0, 0.2307], ["Ga", 0.1667, 0.3333, 0.2307], ["Ga", 0.3333, 0.6667, 0.2307], ["Ga", 0.3333, 0.1667, 0.2307], ["Ga", 0.5, 0.5, 0.2307], ["Ga", 0.6667, 0.8333, 0.2307], ["Ga", 0.5, 0.0, 0.2307], ["Ga", 0.6667, 0.3333, 0.2307], ["Ga", 0.8333, 0.6667, 0.2307], ["Ga", 0.8333, 0.1667, 0.2307], ["N", 0.1667, 0.6667, 0.245], ["N", 0.3333, 1.0, 0.245], ["N", 0.1667, 0.1667, 0.245], ["N", 0.3333, 0.5, 0.245], ["N", 0.5, 0.8333, 0.245], ["N", 0.5, 0.3333, 0.245], ["N", 0.6667, 0.6667, 0.245], ["N", 0.8333, 1.0, 0.245], ["N", 0.6667, 0.1667, 0.245], ["N", 0.8333, 0.5, 0.245], ["N", 0.0, 0.8333, 0.245], ["N", 1.0, 0.3333, 0.245], ["H", 0.3333, 1.0, 0.2676], ["H", 0.1667, 0.1667, 0.2676], ["H", 0.3333, 0.5, 0.2676], ["H", 0.5, 0.8333, 0.2676], ["H", 0.6667, 0.6667, 0.2676], ["H", 0.6667, 0.1667, 0.2676], ["H", 0.8333, 0.5, 0.2676], ["H", 0.0, 0.8333, 0.2676], ["H", 1.0, 0.3333, 0.2676], ["O", 0.4654, 0.3375, 0.7826], ["Lu", 0.345, 0.9956, 0.8745], ["O", 0.8036, 0.1496, 0.6662], ["Lu", 0.5023, 0.1868, 0.8112], ["O", 0.6593, 0.8419, 0.6643], ["Lu", 0.1402, 0.482, 0.6854], ["O", 0.458, 0.2991, 0.7241], ["O", 0.8255, 0.6461, 0.6628], ["O", 0.5144, 0.025, 0.9585], ["O", 0.7146, 0.532, 0.9049], ["O", 0.4796, 0.8451, 0.7197], ["O", 0.1393, 0.3124, 0.6646], ["Lu", 0.1366, 0.0041, 0.813], ["O", 0.1459, 0.6325, 0.717], ["O", 0.1743, 0.2041, 0.7904], ["O", 0.9304, 0.3409, 0.7857], ["Lu", 0.8515, 0.994, 0.8734], ["Lu", 0.3081, 0.8196, 0.6902], ["O", 0.037, 0.0707, 0.8445], ["O", 0.0413, 0.572, 0.8474], ["O", 0.0342, 0.2066, 0.8991], ["Lu", 0.9956, 0.2046, 0.8128], ["O", 0.2885, 0.5071, 0.7701], ["O", 0.6413, 0.7835, 0.7807], ["O", 0.6006, 0.6296, 0.7297], ["Lu", 0.8491, 0.4902, 0.9325], ["O", 0.6967, 0.0197, 0.8976], ["O", 0.5194, 0.193, 0.8963], ["Lu", 0.0364, 0.403, 0.8744], ["O", 0.1979, 0.3829, 0.8436], ["O", 0.9158, 0.8043, 0.7151], ["O", 0.2959, 0.1376, 0.6622], ["O", 0.6453, 0.1379, 0.7184], ["Lu", 0.9817, 0.1489, 0.6937], ["Lu", 0.5707, 0.9028, 0.815], ["Lu", 0.6971, 0.6983, 0.6874], ["O", 0.8543, 0.3612, 0.8981], ["O", 0.5298, 0.5266, 0.9586], ["Lu", 0.3417, 0.4056, 0.8063], ["O", 0.8647, 0.0627, 0.78], ["Hf", 0.6399, 0.9825, 0.6916], ["Lu", 0.2132, 0.2081, 0.8748], ["O", 0.3434, 0.1768, 0.8424], ["O", 0.6806, 0.8458, 0.9576], ["O", 0.3137, 0.0402, 0.7819], ["O", 0.1351, 0.8106, 0.6655], ["Lu", 0.9599, 0.6522, 0.6977], ["O", 0.5215, 0.6868, 0.9068], ["Lu", 0.7001, 0.6895, 0.9302], ["Lu", 0.2872, 0.181, 0.7528], ["Lu", 0.7316, 0.7066, 0.8151], ["O", 0.5167, 0.5341, 0.8369], ["O", 0.8635, 0.689, 0.9575], ["Lu", 0.87, 0.4919, 0.8128], ["O", 0.6756, 0.3287, 0.8384], ["O", 0.9848, 0.002, 0.6635], ["O", 0.3458, 0.1803, 0.9594], ["Hf", 0.2001, 0.6879, 0.9319], ["O", 0.1112, 0.1138, 0.7234], ["O", 0.7533, 0.5545, 0.786], ["O", 0.1739, 0.3389, 0.9596], ["O", 0.6365, 0.3102, 0.6619], ["Lu", 0.797, 0.174, 0.7556], ["O", 0.3496, 0.8507, 0.9066], ["O", 0.3935, 0.7279, 0.837], ["O", 0.8463, 0.1895, 0.9603], ["O", 0.9752, 0.3263, 0.7194], ["O", 0.7922, 0.4769, 0.7197], ["Lu", 0.4363, 0.9843, 0.752], ["O", 0.67, 0.3383, 0.9594], ["Lu", 0.8516, 0.8889, 0.7553], ["O", 0.0355, 0.5285, 0.9579], ["O", 0.2867, 0.9678, 0.7191], ["Lu", 0.63, 0.4686, 0.7489], ["Lu", 0.2192, 0.7278, 0.8181], ["O", 0.8032, 0.6081, 0.8453], ["Lu", 0.0553, 0.8883, 0.9328], ["O", 0.9411, 0.8573, 0.7943], ["Hf", 0.0009, 0.1857, 0.9422], ["Lu", 0.9794, 0.728, 0.8696], ["Lu", 0.3952, 0.5885, 0.8681], ["Lu", 0.698, 0.1877, 0.8723], ["O", 0.0345, 0.685, 0.9106], ["O", 0.0645, 0.6254, 0.7863], ["O", 0.009, 0.0237, 0.9593], ["Lu", 0.4677, 0.695, 0.7533], ["O", 0.7142, 0.8674, 0.8403], ["O", 0.4858, 0.971, 0.664], ["O", 0.1952, 0.0279, 0.8991], ["O", 0.5165, 0.5177, 0.6645], ["O", 0.9702, 0.482, 0.665], ["Lu", 0.093, 0.4985, 0.7577], ["Hf", 0.5032, 0.1831, 0.9406], ["Lu", 0.134, 0.9829, 0.6913], ["O", 0.8767, 0.2069, 0.8496], ["O", 0.2168, 0.5418, 0.9029], ["Lu", 0.4649, 0.3167, 0.6794], ["O", 0.6097, 0.1047, 0.7819], ["O", 0.1697, 0.8646, 0.843], ["Lu", 0.5481, 0.8815, 0.9283], ["O", 0.1865, 0.8347, 0.959], ["O", 0.3502, 0.6762, 0.9575], ["O", 0.8884, 0.8417, 0.8986], ["O", 0.3933, 0.8146, 0.7804], ["Lu", 0.7846, 0.3195, 0.6917], ["O", 0.3871, 0.3992, 0.8928], ["Lu", 0.5948, 0.4321, 0.8679], ["O", 0.5127, 0.0336, 0.8422], ["O", 0.7943, 0.0007, 0.7201], ["O", 0.3023, 0.6526, 0.6636], ["Lu", 0.3564, 0.4921, 0.9336]]}, "structure_after_r2scan": {"lattice_angstrom": [[9.567, 5.524, 0.0], [-9.567, 5.524, 0.0], [0.0, 0.0, 45.025]], "sites_fractional": [["Ga", 0.9893, 0.4942, 0.623], ["Ga", 0.1562, 0.8256, 0.6238], ["Ga", 0.9917, 0.9961, 0.6234], ["Ga", 0.16, 0.325, 0.6236], ["Ga", 0.3266, 0.6618, 0.623], ["Ga", 0.3195, 0.1554, 0.6216], ["Ga", 0.4981, 0.5038, 0.6238], ["Ga", 0.6608, 0.8324, 0.6226], ["Ga", 0.4928, 0.9941, 0.6234], ["Ga", 0.658, 0.3276, 0.6217], ["Ga", 0.8293, 0.6614, 0.6226], ["Ga", 0.825, 0.1613, 0.624], ["N", 0.1576, 0.6607, 0.6091], ["N", 0.3255, 0.9912, 0.6091], ["N", 0.1574, 0.1611, 0.6079], ["N", 0.3273, 0.4949, 0.6096], ["N", 0.493, 0.8279, 0.6086], ["N", 0.49, 0.3296, 0.6096], ["N", 0.6644, 0.6672, 0.6089], ["N", 0.8269, 0.9982, 0.6088], ["N", 0.6595, 0.1606, 0.6089], ["N", 0.8254, 0.4937, 0.6082], ["N", 0.9945, 0.8305, 0.6089], ["N", 0.9928, 0.3283, 0.6097], ["Ga", 0.1655, 0.6662, 0.5658], ["Ga", 0.3324, 0.9984, 0.5656], ["Ga", 0.1652, 0.1662, 0.5652], ["Ga", 0.3326, 0.4992, 0.566], ["Ga", 0.4992, 0.8327, 0.5655], ["Ga", 0.4985, 0.3333, 0.5658], ["Ga", 0.6666, 0.667, 0.5656], ["Ga", 0.8329, 0.0001, 0.5656], ["Ga", 0.6661, 0.1656, 0.5656], ["Ga", 0.8328, 0.4995, 0.5652], ["Ga", 0.9997, 0.8335, 0.5657], ["Ga", 0.999, 0.3326, 0.566], ["N", 0.0, 0.5, 0.5513], ["N", 0.1667, 0.8333, 0.5513], ["N", 0.0, 0.0, 0.5513], ["N", 0.1667, 0.3333, 0.5513], ["N", 0.3333, 0.6667, 0.5513], ["N", 0.3333, 0.1667, 0.5513], ["N", 0.5, 0.5, 0.5513], ["N", 0.6667, 0.8333, 0.5513], ["N", 0.5, 0.0, 0.5513], ["N", 0.6667, 0.3333, 0.5513], ["N", 0.8333, 0.6667, 0.5513], ["N", 0.8333, 0.1667, 0.5513], ["Ga", 0.0, 0.5, 0.5078], ["Ga", 0.1667, 0.8333, 0.5078], ["Ga", 0.0, 0.0, 0.5078], ["Ga", 0.1667, 0.3333, 0.5078], ["Ga", 0.3333, 0.6667, 0.5078], ["Ga", 0.3333, 0.1667, 0.5078], ["Ga", 0.5, 0.5, 0.5078], ["Ga", 0.6667, 0.8333, 0.5078], ["Ga", 0.5, 0.0, 0.5078], ["Ga", 0.6667, 0.3333, 0.5078], ["Ga", 0.8333, 0.6667, 0.5078], ["Ga", 0.8333, 0.1667, 0.5078], ["N", 0.1667, 0.6667, 0.4936], ["N", 0.3333, 1.0, 0.4936], ["N", 0.1667, 0.1667, 0.4936], ["N", 0.3333, 0.5, 0.4936], ["N", 0.5, 0.8333, 0.4936], ["N", 0.5, 0.3333, 0.4936], ["N", 0.6667, 0.6667, 0.4936], ["N", 0.8333, 1.0, 0.4936], ["N", 0.6667, 0.1667, 0.4936], ["N", 0.8333, 0.5, 0.4936], ["N", 0.0, 0.8333, 0.4936], ["N", 1.0, 0.3333, 0.4936], ["Ga", 0.1667, 0.6667, 0.4501], ["Ga", 0.3333, 1.0, 0.4501], ["Ga", 0.1667, 0.1667, 0.4501], ["Ga", 0.3333, 0.5, 0.4501], ["Ga", 0.5, 0.8333, 0.4501], ["Ga", 0.5, 0.3333, 0.4501], ["Ga", 0.6667, 0.6667, 0.4501], ["Ga", 0.8333, 1.0, 0.4501], ["Ga", 0.6667, 0.1667, 0.4501], ["Ga", 0.8333, 0.5, 0.4501], ["Ga", 0.0, 0.8333, 0.4501], ["Ga", 1.0, 0.3333, 0.4501], ["N", 0.0, 0.5, 0.4359], ["N", 0.1667, 0.8333, 0.4359], ["N", 0.0, 0.0, 0.4359], ["N", 0.1667, 0.3333, 0.4359], ["N", 0.3333, 0.6667, 0.4359], ["N", 0.3333, 0.1667, 0.4359], ["N", 0.5, 0.5, 0.4359], ["N", 0.6667, 0.8333, 0.4359], ["N", 0.5, 0.0, 0.4359], ["N", 0.6667, 0.3333, 0.4359], ["N", 0.8333, 0.6667, 0.4359], ["N", 0.8333, 0.1667, 0.4359], ["Ga", 0.0, 0.5, 0.3924], ["Ga", 0.1667, 0.8333, 0.3924], ["Ga", 0.0, 0.0, 0.3924], ["Ga", 0.1667, 0.3333, 0.3924], ["Ga", 0.3333, 0.6667, 0.3924], ["Ga", 0.3333, 0.1667, 0.3924], ["Ga", 0.5, 0.5, 0.3924], ["Ga", 0.6667, 0.8333, 0.3924], ["Ga", 0.5, 0.0, 0.3924], ["Ga", 0.6667, 0.3333, 0.3924], ["Ga", 0.8333, 0.6667, 0.3924], ["Ga", 0.8333, 0.1667, 0.3924], ["N", 0.1667, 0.6667, 0.3782], ["N", 0.3333, 1.0, 0.3782], ["N", 0.1667, 0.1667, 0.3782], ["N", 0.3333, 0.5, 0.3782], ["N", 0.5, 0.8333, 0.3782], ["N", 0.5, 0.3333, 0.3782], ["N", 0.6667, 0.6667, 0.3782], ["N", 0.8333, 1.0, 0.3782], ["N", 0.6667, 0.1667, 0.3782], ["N", 0.8333, 0.5, 0.3782], ["N", 0.0, 0.8333, 0.3782], ["N", 1.0, 0.3333, 0.3782], ["H", 0.3333, 1.0, 0.3556], ["H", 0.1667, 0.1667, 0.3556], ["H", 0.3333, 0.5, 0.3556], ["H", 0.5, 0.8333, 0.3556], ["H", 0.6667, 0.6667, 0.3556], ["H", 0.6667, 0.1667, 0.3556], ["H", 0.8333, 0.5, 0.3556], ["H", 0.0, 0.8333, 0.3556], ["H", 1.0, 0.3333, 0.3556], ["Ga", 0.0119, 0.5062, 0.9988], ["Ga", 0.1764, 0.8366, 0.9999], ["Ga", 0.0047, 0.0044, 0.0015], ["Ga", 0.1741, 0.3394, 0.0018], ["Ga", 0.3422, 0.6715, 0.9994], ["Ga", 0.3378, 0.1717, 0.0005], ["Ga", 0.5126, 0.5071, 0.9993], ["Ga", 0.675, 0.8382, 0.9984], ["Ga", 0.5059, 0.0043, 0.0003], ["Ga", 0.6735, 0.3388, 0.0014], ["Ga", 0.8433, 0.6733, 0.9986], ["Ga", 0.8366, 0.1722, 0.001], ["N", 0.1761, 0.6709, 0.0144], ["N", 0.3396, 0.0049, 0.0143], ["N", 0.172, 0.1711, 0.0148], ["N", 0.3427, 0.5053, 0.0138], ["N", 0.5074, 0.8382, 0.0135], ["N", 0.5061, 0.3384, 0.0145], ["N", 0.6774, 0.6735, 0.014], ["N", 0.8382, 0.0047, 0.0145], ["N", 0.6708, 0.1708, 0.0149], ["N", 0.8427, 0.5056, 0.0133], ["N", 0.0091, 0.8391, 0.0138], ["N", 0.0066, 0.3389, 0.0146], ["Ga", 0.1679, 0.667, 0.0574], ["Ga", 0.334, 0.0004, 0.0575], ["Ga", 0.1675, 0.1672, 0.058], ["Ga", 0.3351, 0.5013, 0.0574], ["Ga", 0.5011, 0.8339, 0.0571], ["Ga", 0.5006, 0.3343, 0.0576], ["Ga", 0.6684, 0.6679, 0.0571], ["Ga", 0.8332, 0.0001, 0.0576], ["Ga", 0.6669, 0.167, 0.0579], ["Ga", 0.8351, 0.5013, 0.0571], ["Ga", 0.001, 0.8336, 0.0573], ["Ga", 0.0007, 0.3345, 0.0577], ["N", 0.0, 0.5, 0.0719], ["N", 0.1667, 0.8333, 0.0719], ["N", 0.0, 0.0, 0.0719], ["N", 0.1667, 0.3333, 0.0719], ["N", 0.3333, 0.6667, 0.0719], ["N", 0.3333, 0.1667, 0.0719], ["N", 0.5, 0.5, 0.0719], ["N", 0.6667, 0.8333, 0.0719], ["N", 0.5, 0.0, 0.0719], ["N", 0.6667, 0.3333, 0.0719], ["N", 0.8333, 0.6667, 0.0719], ["N", 0.8333, 0.1667, 0.0719], ["Ga", 0.0, 0.5, 0.1154], ["Ga", 0.1667, 0.8333, 0.1154], ["Ga", 0.0, 0.0, 0.1154], ["Ga", 0.1667, 0.3333, 0.1154], ["Ga", 0.3333, 0.6667, 0.1154], ["Ga", 0.3333, 0.1667, 0.1154], ["Ga", 0.5, 0.5, 0.1154], ["Ga", 0.6667, 0.8333, 0.1154], ["Ga", 0.5, 0.0, 0.1154], ["Ga", 0.6667, 0.3333, 0.1154], ["Ga", 0.8333, 0.6667, 0.1154], ["Ga", 0.8333, 0.1667, 0.1154], ["N", 0.1667, 0.6667, 0.1296], ["N", 0.3333, 1.0, 0.1296], ["N", 0.1667, 0.1667, 0.1296], ["N", 0.3333, 0.5, 0.1296], ["N", 0.5, 0.8333, 0.1296], ["N", 0.5, 0.3333, 0.1296], ["N", 0.6667, 0.6667, 0.1296], ["N", 0.8333, 1.0, 0.1296], ["N", 0.6667, 0.1667, 0.1296], ["N", 0.8333, 0.5, 0.1296], ["N", 0.0, 0.8333, 0.1296], ["N", 1.0, 0.3333, 0.1296], ["Ga", 0.1667, 0.6667, 0.173], ["Ga", 0.3333, 1.0, 0.173], ["Ga", 0.1667, 0.1667, 0.173], ["Ga", 0.3333, 0.5, 0.173], ["Ga", 0.5, 0.8333, 0.173], ["Ga", 0.5, 0.3333, 0.173], ["Ga", 0.6667, 0.6667, 0.173], ["Ga", 0.8333, 1.0, 0.173], ["Ga", 0.6667, 0.1667, 0.173], ["Ga", 0.8333, 0.5, 0.173], ["Ga", 0.0, 0.8333, 0.173], ["Ga", 1.0, 0.3333, 0.173], ["N", 0.0, 0.5, 0.1873], ["N", 0.1667, 0.8333, 0.1873], ["N", 0.0, 0.0, 0.1873], ["N", 0.1667, 0.3333, 0.1873], ["N", 0.3333, 0.6667, 0.1873], ["N", 0.3333, 0.1667, 0.1873], ["N", 0.5, 0.5, 0.1873], ["N", 0.6667, 0.8333, 0.1873], ["N", 0.5, 0.0, 0.1873], ["N", 0.6667, 0.3333, 0.1873], ["N", 0.8333, 0.6667, 0.1873], ["N", 0.8333, 0.1667, 0.1873], ["Ga", 0.0, 0.5, 0.2307], ["Ga", 0.1667, 0.8333, 0.2307], ["Ga", 0.0, 0.0, 0.2307], ["Ga", 0.1667, 0.3333, 0.2307], ["Ga", 0.3333, 0.6667, 0.2307], ["Ga", 0.3333, 0.1667, 0.2307], ["Ga", 0.5, 0.5, 0.2307], ["Ga", 0.6667, 0.8333, 0.2307], ["Ga", 0.5, 0.0, 0.2307], ["Ga", 0.6667, 0.3333, 0.2307], ["Ga", 0.8333, 0.6667, 0.2307], ["Ga", 0.8333, 0.1667, 0.2307], ["N", 0.1667, 0.6667, 0.245], ["N", 0.3333, 1.0, 0.245], ["N", 0.1667, 0.1667, 0.245], ["N", 0.3333, 0.5, 0.245], ["N", 0.5, 0.8333, 0.245], ["N", 0.5, 0.3333, 0.245], ["N", 0.6667, 0.6667, 0.245], ["N", 0.8333, 1.0, 0.245], ["N", 0.6667, 0.1667, 0.245], ["N", 0.8333, 0.5, 0.245], ["N", 0.0, 0.8333, 0.245], ["N", 1.0, 0.3333, 0.245], ["H", 0.3333, 1.0, 0.2676], ["H", 0.1667, 0.1667, 0.2676], ["H", 0.3333, 0.5, 0.2676], ["H", 0.5, 0.8333, 0.2676], ["H", 0.6667, 0.6667, 0.2676], ["H", 0.6667, 0.1667, 0.2676], ["H", 0.8333, 0.5, 0.2676], ["H", 0.0, 0.8333, 0.2676], ["H", 1.0, 0.3333, 0.2676], ["O", 0.4687, 0.3317, 0.7828], ["Lu", 0.3489, 0.9902, 0.8744], ["O", 0.8044, 0.1484, 0.6663], ["Lu", 0.5045, 0.1815, 0.8116], ["O", 0.6602, 0.8408, 0.6641], ["Lu", 0.141, 0.4813, 0.6853], ["O", 0.4617, 0.3042, 0.7243], ["O", 0.8297, 0.6473, 0.6629], ["O", 0.5157, 0.0216, 0.9586], ["O", 0.707, 0.52, 0.906], ["O", 0.4815, 0.8419, 0.7198], ["O", 0.1404, 0.3115, 0.6646], ["Lu", 0.1349, 0.9943, 0.8121], ["O", 0.1491, 0.632, 0.7173], ["O", 0.1773, 0.1968, 0.7906], ["O", 0.9323, 0.333, 0.7859], ["Lu", 0.8545, 0.9881, 0.8737], ["Lu", 0.3103, 0.8187, 0.6906], ["O", 0.0387, 0.062, 0.8444], ["O", 0.0443, 0.5673, 0.8473], ["O", 0.0375, 0.2001, 0.8992], ["Lu", 0.9961, 0.1952, 0.8125], ["O", 0.29, 0.5015, 0.7697], ["O", 0.6356, 0.7728, 0.7824], ["O", 0.6187, 0.6414, 0.7311], ["Lu", 0.85, 0.4852, 0.9319], ["O", 0.7019, 0.0162, 0.8984], ["O", 0.5232, 0.1873, 0.8966], ["Lu", 0.0407, 0.3977, 0.8738], ["O", 0.2001, 0.3765, 0.8434], ["O", 0.9233, 0.8057, 0.7151], ["O", 0.2974, 0.1377, 0.6622], ["O", 0.6471, 0.1355, 0.7189], ["Lu", 0.983, 0.1481, 0.6941], ["Lu", 0.5724, 0.8962, 0.8155], ["Lu", 0.7041, 0.7023, 0.6874], ["O", 0.8595, 0.357, 0.8981], ["O", 0.5293, 0.5235, 0.9589], ["Lu", 0.3434, 0.3999, 0.806], ["O", 0.8617, 0.0509, 0.7802], ["Hf", 0.6416, 0.9809, 0.6916], ["Lu", 0.2154, 0.201, 0.8745], ["O", 0.3497, 0.1725, 0.8433], ["O", 0.6795, 0.8406, 0.9579], ["O", 0.3162, 0.0335, 0.7824], ["O", 0.1381, 0.8107, 0.6658], ["Lu", 0.9627, 0.6505, 0.6981], ["O", 0.5206, 0.6814, 0.9072], ["Lu", 0.7011, 0.6853, 0.9297], ["Lu", 0.2915, 0.1751, 0.7525], ["Lu", 0.7291, 0.697, 0.8165], ["O", 0.5179, 0.5275, 0.8373], ["O", 0.8634, 0.6855, 0.9577], ["Lu", 0.8704, 0.4842, 0.8133], ["O", 0.6793, 0.3226, 0.8386], ["O", 0.9844, 0.9994, 0.6638], ["O", 0.3487, 0.1762, 0.9596], ["Hf", 0.2005, 0.6825, 0.9316], ["O", 0.1219, 0.1223, 0.7223], ["O", 0.7543, 0.5489, 0.787], ["O", 0.1743, 0.3351, 0.9598], ["O", 0.6385, 0.31, 0.6622], ["Lu", 0.798, 0.1662, 0.756], ["O", 0.3507, 0.8459, 0.907], ["O", 0.394, 0.7215, 0.8369], ["O", 0.8495, 0.1863, 0.9605], ["O", 0.9751, 0.3244, 0.7194], ["O", 0.7942, 0.476, 0.72], ["Lu", 0.439, 0.9796, 0.7525], ["O", 0.6719, 0.3341, 0.9597], ["Lu", 0.8402, 0.8715, 0.7557], ["O", 0.0354, 0.5254, 0.9582], ["O", 0.2914, 0.9715, 0.7194], ["Lu", 0.6343, 0.4685, 0.7492], ["Lu", 0.2207, 0.7217, 0.8175], ["O", 0.805, 0.6015, 0.8465], ["Lu", 0.0566, 0.8845, 0.9326], ["O", 0.9379, 0.849, 0.7944], ["Hf", 0.0027, 0.1818, 0.9421], ["Lu", 0.9859, 0.7252, 0.8691], ["Lu", 0.3976, 0.5837, 0.868], ["Lu", 0.7021, 0.1821, 0.8725], ["O", 0.0343, 0.6807, 0.9108], ["O", 0.0637, 0.6168, 0.7862], ["O", 0.0114, 0.0209, 0.9595], ["Lu", 0.467, 0.6901, 0.7534], ["O", 0.7139, 0.8598, 0.8413], ["O", 0.4872, 0.9704, 0.6643], ["O", 0.1976, 0.0209, 0.899], ["O", 0.521, 0.519, 0.665], ["O", 0.9702, 0.48, 0.6651], ["Lu", 0.0935, 0.4915, 0.7575], ["Hf", 0.506, 0.1799, 0.9406], ["Lu", 0.1364, 0.9828, 0.6916], ["O", 0.8805, 0.1997, 0.8499], ["O", 0.2172, 0.5359, 0.9029], ["Lu", 0.466, 0.316, 0.6796], ["O", 0.6115, 0.0973, 0.7824], ["O", 0.1741, 0.8602, 0.8425], ["Lu", 0.5486, 0.8767, 0.9281], ["O", 0.1868, 0.8302, 0.9591], ["O", 0.3495, 0.6715, 0.9577], ["O", 0.8887, 0.8358, 0.8991], ["O", 0.394, 0.8076, 0.7804], ["Lu", 0.785, 0.3165, 0.6923], ["O", 0.3876, 0.3925, 0.8929], ["Lu", 0.5929, 0.4219, 0.8682], ["O", 0.517, 0.0285, 0.8428], ["O", 0.7951, 0.9955, 0.7201], ["O", 0.3029, 0.6521, 0.6635], ["Lu", 0.3565, 0.486, 0.9333]]}, "definitions": "The barrier for holes is the channel's valence edge less the insulator's, and that for electrons is the insulator's conduction edge less the channel's. By our own rule, the glass's valence edge passes over one filled level for every 20 anions, which in oxides usually puts it 0.2 to 0.7 eV under the highest, and with nitrogen can put it further. Its conduction edge passes over up to as many empty levels that are spread over fewer than ten atoms.", "run_times": ["r²SCAN and HSE06 on the channel's crystal (4 atoms): 11 s on 16 vCPUs (Intel Xeon).", "melt, quench and vibrations of the glass with PET-MAD, 6 runs (102 atoms): 1,011 to 1,503 s each on 4 vCPUs (Intel Xeon).", "r²SCAN relaxation of the glass in the DFT code, 6 runs (102 atoms): 425 to 1,458 s each on 16 vCPUs (Intel Xeon).", "levels of the glass in the DFT code, once with HSE06 and twice with dielectric-dependent PBE0, 6 runs (102 atoms): 861 to 1,681 s each on 16 vCPUs (Intel Xeon).", "melt and quench of the insulator on the channel with PET-MAD, 10 runs (279 atoms): 492 to 1,626 s each on 16 vCPUs (AMD EPYC, Intel Xeon).", "r²SCAN relaxation of the stack in the DFT code, 10 runs (369 atoms): 461 to 1,441 s each on 16 vCPUs (AMD EPYC, Intel Xeon)."]}